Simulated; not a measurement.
{"property": "core-level binding energies and their shifts (XPS)", "surface": "hydroxylated monoclinic HfO₂(-111), with 2.3 terminal OH, 2.3 bridging OH and 2.3 H₂O per nm²", "species": "HCOOH (formic acid), adsorbed whole. 1 of its O is bonded to 1 Hf of the surface. It donates 1 hydrogen bond.", "series": ["Core levels after adsorption of HCOOH on monoclinic HfO₂(-111), changing how the surface is ended"], "slab": "The slab was cut from the bulk crystal, with 3 trilayers, of which the lowest is held. Water was partly split on it, at places that were sought with the learned potential PET-MAD and ranked in r²SCAN+rVV10. Its back has the same ending, which is held too. Here its cell has 26 H, 86 O, 36 Hf and C in all, on 1.31 nm², which makes 0.76 of the added species per nm².", "definition": "A binding energy is the energy that takes one electron out of that atom's core shell, with the other electrons relaxed and the nuclei held, as in the main line of an X-ray photoelectron spectrum (XPS). It counts from the clean face's vacuum level, with the substrate's own lines held where they are on the clean face, as spectra are aligned in practice. A measured spectrum counts from the sample's Fermi level, and so lies several eV lower, so it's the distances between the lines here, the substrate's included, that compare with one. A shift is this line less the other, so that a positive one is a higher binding energy. Its initial-state part is the change in the depth of the shell's Kohn–Sham level without a hole, and its final-state part is the rest, which is negative where the hole is better screened. Satellites, multiplets and vibrations are left out.", "method": "Plane-wave PAW DFT in VASP 6.6.1, in r²SCAN, HSE06 and PBEsol, all on that one structure, with a cutoff of 450 eV, real-space projectors, Gaussian smearing of 0.05 eV, the Γ point, and the Coulomb kernel cut off across the vacuum. The PAW files are H, O, Hf_sv_GW and C. Each energy is the difference of two self-consistent total energies, with and without the hole (ΔSCF). The hole is spherical and has no spin, and the rest of the core is frozen. The runs have no spin. The electron leaves the slab. Our own classical correction turns the thin slab, with a hole in every cell, into a thick solid with one hole. It treats the hole as a charge in a layered dielectric (after Komsa and Pasquarello, Phys. Rev. Lett. 110, 095505, 2013), whose permittivity is the slab's own answer to a field in r²SCAN. With a hole the bands' fillings are held, with few or no empty bands, so VASP's warnings of too few bands and of their order are expected. The energy is minimised until a step gains under 3 meV, or for at most 16 steps (twice, if those still gain over 30), in PBEsol from the ground state's orbitals, and then in each other functional from the last one's. That aims at the state which grows out of the ground state, though where the hole pulls an empty level down, electrons can drift into it. Charges are Bader's, from critic2, and count the hole's own. They're only a rough guide to a shift, since a hole makes its atom's basin swell, and the border between two atoms of one element moves easily. So a species' gain of Bader electrons overstates what the hole draws from the slab, most of all where its atom is bonded to the surface. A bond here is a distance within about 0.4 Å of the sum of two covalent radii.", "scale": "The calculation gives only differences, so each functional is made to match one measured line of each element, which no shift depends on: O 1s at 539.9 eV in H2O gas (as given by Ozaki et al., 2016); C 1s at 290.84 eV in CH4 gas (as given by Wang and Chong, 2025); Hf 4f7/2 at 14.2 eV from the Fermi level in hafnium (as given by the X-Ray Data Booklet), with HSE06 made to match r²SCAN on HfCl4 gas instead. ", "known_errors": "Our lab check was on OH, water and small molecules on oxides, half of them on TiO₂. r²SCAN missed 14 measured shifts between two lines of one element in one sample by 0.30 eV on average, or 11% of their mean size (HSE06 by 0.31 eV and PBEsol by 0.29 eV), and by 1.1 at most, and had the right sign in 14 of the 14 of 0.2 eV or more. It missed 4 distances between lines of unlike elements by 0.34 eV on average, or 0.16% (HSE06 by 0.26 eV and PBEsol by 0.53 eV), and by 0.5 at most. That met our own marks. It had no case like this one, with such a species on this sort of substrate, so these values' errors may be larger. A transition metal's own line in a compound is less sure: r²SCAN missed 6 measured shifts of Ti, Cr, Fe and Co between gases by 0.45 eV on average, or 18% (HSE06 by 0.30 eV). The scale of Hf is set in a metallic crystal, and carries over to other materials less well. On such scales r²SCAN's binding energies of gases were off from measurements by -0.1 to +0.1 eV for Sn, -1.2 to -0.3 eV for Ti, -1.1 to -0.3 eV for Cr, +0.3 to +0.4 eV for Fe and +0.2 to +0.9 eV for Co (at most 0.3%), and no other element was tested. A distance between such a line and another element's has that error too, and shifts between like compounds should be surer. On the molecules by which we chose the PAW files, r²SCAN's shifts differed on average from those of all-electron PySCF, whose whole core relaxes, by 0.03 eV for O (2%; 8 molecules; 0.05 eV in the final-state part alone), 0.05 eV for C (1%; 10 molecules; 0.03 eV in the final-state part alone) and 0.04 eV for Hf (2%; 3 molecules; 0.25 eV in the final-state part alone). In tests on a few insulators and semiconductors, a line moved by 0.03 eV on average and 0.16 at most with the holes twice as far apart, at the same coverage (21 holes, in PBEsol); by 0.03 eV on average and 0.10 at most with a thicker slab (9 holes, in PBEsol); by 0.01 eV on average and 0.08 at most with a finer k-mesh (15 holes, in PBEsol); by 0.03 eV on average and 0.13 at most with a cutoff of 600 eV and exact projectors (9 holes, in r²SCAN). Between our thin slabs of one compound, the distance of the substrate's own lines from each other varies by up to about 0.4 eV (0.7 in SrTiO₃). No shift of a surface species from a free molecule was checked against measurements, and such a one also has the error of the face's vacuum level. The lines are for this coverage, and include the field of the species in the other cells. In three PBEsol tests outside metals, a quarter of the coverage moved a line by 0.14 to 0.37 eV, or 14 to 27% of the species' change to the vacuum level. A line also depends on its structure: bonds 0.02 Å shorter moved one molecule's Hf 4f by 0.22 eV.", "substrate": {"about": "Its own lines are of a hole on one atom near the clean slab's middle, which is only 5 Å under its outermost atoms, moved by their initial-state shifts to the mean of that element's atoms there.", "binding_energy_eV": {"Hf 4f7/2": {"r²SCAN": 20.85, "HSE06": 20.83, "PBEsol": 20.5}, "O 1s": {"r²SCAN": 534.74, "HSE06": 534.72, "PBEsol": 534.89}}, "standard_deviation_of_those_atoms'_levels_in_r²SCAN_eV": {"Hf": 0.04, "O": 0.27}, "electronic_permittivity_in_the_slab's_middle_in_r²SCAN": 4.5, "change_of_the_vacuum_level_from_the_clean_face's_in_r²SCAN_eV": -0.2}, "lines": [{"line": "O 1s", "atom": "O1", "which_is": "O in HCOOH, bonded to C, and to Hf of the surface", "atoms_like_it_with_itself": 1, "bond_lengths_ang": {"C": [1.25], "surface Hf": [2.22]}, "height_over_the_clean_face's_outermost_heavy_atom_ang": 0.3, "binding_energy_eV": {"r²SCAN": 537.4, "HSE06": 537.38, "PBEsol": 537.39}, "shifts": [{"from": "the substrate's own line", "eV": {"r²SCAN": 2.66, "HSE06": 2.66, "PBEsol": 2.51}, "initial-state_part_in_r²SCAN_eV": 1.37, "final-state_part_in_r²SCAN_eV": 1.29}, {"from": "free HCOOH's O bonded to C", "eV": {"r²SCAN": -1.48, "HSE06": -1.49, "PBEsol": -1.57}, "initial-state_part_in_r²SCAN_eV": 0.4, "final-state_part_in_r²SCAN_eV": -1.88}], "in_r²SCAN": {"bader_charge_without_and_with_the_hole_e": [-1.26, -0.73], "species'_gain_of_bader_electrons_with_the_hole": 0.21, "correction_for_the_hole's_images_already_included_eV": 2.65}}, {"line": "C 1s", "atom": "C2", "which_is": "C in HCOOH, bonded to H and 2 O", "atoms_like_it_with_itself": 1, "bond_lengths_ang": {"H": [1.1], "O": [1.25, 1.27]}, "height_over_the_clean_face's_outermost_heavy_atom_ang": 1.0, "doubt": "Its energy was slow to settle, probably as electrons drifted into a level that the hole pulls down. So every functional's value may include some or all of that transfer, and a measured line may be split, or lie higher. ", "binding_energy_eV": {"r²SCAN": 294.0, "HSE06": 294.41, "PBEsol": 293.82}, "shifts": [{"from": "free HCOOH's C bonded to H and 2 O", "eV": {"r²SCAN": -1.72, "HSE06": -1.51, "PBEsol": -1.77}, "initial-state_part_in_r²SCAN_eV": 0.4, "final-state_part_in_r²SCAN_eV": -2.12}], "in_r²SCAN": {"bader_charge_without_and_with_the_hole_e": [1.65, 0.52], "species'_gain_of_bader_electrons_with_the_hole": 0.36, "correction_for_the_hole's_images_already_included_eV": 2.58}}, {"line": "O 1s", "atom": "O3", "which_is": "O in HCOOH, bonded to H and C", "atoms_like_it_with_itself": 1, "bond_lengths_ang": {"H": [1.11], "C": [1.27]}, "hydrogen_bonds": ["donated to O, 1.34 Å from the H"], "height_over_the_clean_face's_outermost_heavy_atom_ang": 1.0, "binding_energy_eV": {"r²SCAN": 538.2, "HSE06": 538.2, "PBEsol": 538.16}, "shifts": [{"from": "the substrate's own line", "eV": {"r²SCAN": 3.46, "HSE06": 3.48, "PBEsol": 3.27}, "initial-state_part_in_r²SCAN_eV": 2.03, "final-state_part_in_r²SCAN_eV": 1.43}, {"from": "free HCOOH's O bonded to H and C", "eV": {"r²SCAN": -2.55, "HSE06": -2.54, "PBEsol": -2.61}, "initial-state_part_in_r²SCAN_eV": -0.56, "final-state_part_in_r²SCAN_eV": -1.99}], "in_r²SCAN": {"bader_charge_without_and_with_the_hole_e": [-1.23, -0.7], "species'_gain_of_bader_electrons_with_the_hole": 0.22, "correction_for_the_hole's_images_already_included_eV": 2.7}}, {"line": "Hf 4f7/2", "atom": "Hf4", "which_is": "surface Hf bonded to 6 O, and to O of the species", "atoms_like_it_with_itself": 1, "bond_lengths_ang": {"O": [2.04, 2.06, 2.15, 2.19, 2.21, 2.21], "species O": [2.22]}, "height_over_the_clean_face's_outermost_heavy_atom_ang": -1.9, "binding_energy_eV": {"r²SCAN": 21.18, "HSE06": 21.17, "PBEsol": 20.82}, "shifts": [{"from": "the substrate's own line", "eV": {"r²SCAN": 0.32, "HSE06": 0.34, "PBEsol": 0.31}, "initial-state_part_in_r²SCAN_eV": 0.18, "final-state_part_in_r²SCAN_eV": 0.14}], "in_r²SCAN": {"bader_charge_without_and_with_the_hole_e": [2.69, 2.84], "correction_for_the_hole's_images_already_included_eV": 2.35}}], "agreement_of_the_functionals": {"shifts_whose_sign_they_agree_on": 6, "shifts_whose_sign_they_disagree_on": 0, "their_mean_span": "0.14 eV, or 7% of the shifts' mean size"}, "clean_face's_top_atoms'_binding_energies_in_r²SCAN_eV": ["O bonded to 2 H and Hf, 0.0 Å deep: 537.98", "Hf bonded to 6 O, 2.1 Å deep: 21.13", "O bonded to H and Hf, 0.3 Å deep: 535.97", "O bonded to H and 2 Hf, 1.0 Å deep: 536.33", "Hf bonded to 7 O, 2.6 Å deep: 21.05", "O bonded to 3 Hf, 1.7 Å deep: 534.41", "O bonded to 4 Hf, 3.0 Å deep: 535.10", "O bonded to 3 Hf, 2.3 Å deep: 534.28"], "structure": {"about": "In Å, with z along the outward normal. The atoms with lines are numbered, and the rest of the species and the slab's nearest atoms follow.", "cell_ang": [[11.87, 0.0, 0.0], [-4.945, 11.033, 0.0], [0.0, 0.0, 23.0]], "atoms": ["O1 0.00 0.00 0.00", "C2 -0.75 0.74 0.66", "O3 -2.01 0.60 0.76", "Hf4 0.28 -0.17 -2.20", "H -2.35 -0.26 0.15", "H -0.33 1.56 1.25", "O -2.71 -1.37 -0.51", "H -2.00 -1.94 -0.19", "O 1.57 1.39 -2.46", "O 1.31 -1.04 -3.77", "O -1.45 -0.13 -3.47", "H -4.40 -0.86 -0.16", "O 2.01 -1.17 -1.27", "O -0.69 -2.15 -2.03", "O -0.85 1.69 -1.85", "H 2.45 -0.61 -0.63", "H -4.86 0.62 -0.23", "O 1.12 3.33 -0.31", "O -5.20 -0.29 -0.26", "H 1.98 2.77 -0.27", "O -3.82 0.13 -2.64", "Hf -2.69 -1.70 -2.68", "O -3.69 2.60 -1.25", "H -3.16 3.27 -0.78", "H 0.84 -3.17 -0.26", "Hf 3.04 -2.00 -2.94", "Hf 0.42 3.23 -2.49", "Hf -2.57 1.70 -2.94", "H 1.43 4.25 -0.27"]}, "run_times": ["the ground state of a slab in VASP, in PBEsol and then r²SCAN and then HSE06, with its answer to a field (149 atoms): 3,529 s on 16 vCPUs (Intel Xeon).", "a core hole of a slab in VASP, in PBEsol and then r²SCAN and then HSE06, 4 runs (149 atoms): 2,082 to 2,817 s each on 16 vCPUs (AMD EPYC, Intel Xeon)."]}